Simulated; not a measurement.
{"formula": "In3AlAs4", "space_group": "P-43m", "property": "point defect", "of": {"defect": "C on As's site"}, "method": {"name": "r²SCAN+rVV10 supercell at one k-point, searched from several starting structures in PBEsol, corrected for its size, and set against HSE06's band edges, with the energies of the states that are stable or nearly so from a larger supercell of 96 atoms", "program": "VASP 6.6.1, with our DFT code for the band edges and the permittivity, and pydefect 0.10.1 for the correction", "known_error": "Twenty-four acceptors' levels were 0.26 eV from measured ones on average, and mostly too deep; formation energies were 0.5 eV off for Schottky and Frenkel pairs, nearly all in halides, and a like calculation of neutral oxygen vacancies was 0.8 eV off; those tests had no larger supercell, with which 21 acceptors' error fell from 0.22 to 0.16 eV."}, "notes": ["Charges from +1 to −1 were calculated, in a supercell of 48 atoms whose images lie 10.3 Å apart. There, at one mean-value k-point, away from Γ, VASP relaxed eleven defect structures with PBEsol, and then, with r²SCAN+rVV10, the best at each charge that the defect held. A relaxation stops, often at its first step in the second functional, once it is predicted to gain under 4 meV more in the first or 8 meV in the second, and that gain is counted. One that runs out of steps may have up to 50 meV left. The size correction (after Kumagai and Oba) uses a static permittivity of 13.6.", "Only the nearest neighbours are listed, so longer bonds may be left out."], "caution": "Some of these results are doubtful; see the notes after them.", "values": {"host_band_gap_eV": 1.03, "stable_charges": [0, -1], "transition_levels": [{"charges": "0/-1", "above_valence_band_eV": 0.04, "below_conduction_band_eV": 0.99, "kind": "shallow acceptor"}], "formation_energy_with_fermi_level_at_valence_band_top_eV": {"0": 2.65, "-1": 2.7}, "formation_energy_with_fermi_level_in_mid_gap_eV": 2.18, "growth_for_these_energies": {"favours_the_defect": "most", "chemical_potentials_from_elements_at_0_K_eV": {"C": 0.0, "As": -0.72}, "in_equilibrium_with": ["the phases into which the crystal would decompose, in its place", "elemental C", "elemental In", "solid InAlAs₂ from Alexandria"]}}, "structure": {"cell": {"a": 5.972}, "sites": [["In", "3c", 0, 0.5, 0.5], ["Al", "1a", 0, 0, 0], ["As", "4e", 0.2391, 0.2391, 0.2391]], "relaxed_in": "r²SCAN+rVV10", "starting_structure": "an ordered model of a disordered alloy, made by putting other elements into a structure from the Materials Project or the Crystallography Open Database and relaxing it with the learned potential PET-OMat"}, "ground_state": {"method": "r²SCAN+rVV10", "program": "our DFT code", "energy_above_hull_meV_per_atom": 8, "magnetic_order": "none"}, "notes_on_the_results": {"notes": ["Aligned by the mean electrostatic potential, HSE06's valence-band top lies 0.16 eV below r²SCAN+rVV10's, and its conduction-band bottom 0.13 eV above r²SCAN+rVV10's, whose gap is 0.75 eV with the supercell's settings. Unless it is said below, a deep level stays put while those edges move, so its depth changes by that edge's shift.", "With r²SCAN+rVV10, VASP also relaxed the states that are stable or nearly so in a larger supercell, of 96 atoms whose images lie 14.6 Å apart, and corrected them likewise. That changed their energies by −0.02 eV at −1. The results include those changes, while the structures and any other state's energy are the first cell's. Counting from the valence-band top, the first cell alone gave (0/−1) shallow, about 0.044 eV from the valence-band top by a hydrogen-like model.", "The level (0/−1) is shallow: no deeper state of its hole was found by a search that began in PBEsol, and a hydrogen-like model with a calculated band mass of 0.6 free-electron masses binds it by roughly 0.044 eV.", "At a charge of −1, it has 1 Al at 2.00 Å and 3 In at 2.24 Å, where As had 1 Al at 2.47 Å and 3 In at 2.63 Å.", "These energies put the crystal 8 meV per atom above its competing phases of other formulas, which is within the functional's error, so it is taken as level with them, which narrows the chemical potentials' range or fixes them.", "With the Fermi level at the valence-band top, the formation energy is 4.33 eV at a charge of +1. By these runs that charge is never stable, and in a larger cell the defect may not keep it.", "The remaining notes are on the crystal's structure and ground state.", "At its size, the gap in r²SCAN+rVV10 is typically 20 to 40% too narrow, by our tests, and can be under half the real one."]}, "run_times": {"this_property": ["Our DFT code, r²SCAN single point, 2 runs (8 atoms): 5 s (54 k-points) and 7 s (256 k-points) on 4 vCPUs (AMD EPYC).", "Our DFT code, r²SCAN single point with band energies, 3 runs (8 atoms): from 3 s (5×5×5 k-mesh, bands at 4 k-points) to 12 s (108 k-points, bands at 51 k-points) on 4 vCPUs (AMD EPYC), summing to 20 s.", "Our DFT code, HSE06 single point (8 atoms, 5×5×5 k-mesh): 27 s on 16 vCPUs (AMD EPYC).", "Our DFT code, r²SCAN DFPT Γ-point phonons, permittivity and Born charges with their ground state (8 atoms, 256 k-points, 256-point k-mesh for the density and further k-points of its own for the field's response): 51 s on 16 vCPUs (AMD EPYC).", "pydefect, finite-size charge corrections, 11 runs: 2 s each on 4 vCPUs (AMD EPYC), summing to 22 s.", "Its runs, timed or not, include those on the perfect crystal, and any on an element, but not those behind its hull of competing phases."]}}